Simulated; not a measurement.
{"title": "The residual resistivity of Ta2N (anti-CdI2 type) with F on sites of N, 3.0 for each 100 of all its sites, which is 9% of its N sites", "composition, at.%": {"Ta": 66.7, "N": 30.3, "F": 3.0}, "the perfect crystal": "Ta2N (anti-CdI2 type), P-3m1 (164)", "series": ["The residual resistivity of Ta2N (anti-CdI2 type) with F on sites of N", "The residual resistivity of Ta2N (anti-CdI2 type) with defects, about 3 for each 100 of all the crystal's sites", "The residual resistivity of nitrides with F on sites of N, about 3 for each 100 of all the crystal's sites"], "method": "The Kubo–Greenwood formula, summed by our own script on the levels and velocities of plane-wave PAW DFT in VASP 6.6.1, in r²SCAN, PBEsol and LDA, all on structures that PBEsol relaxed at 520 eV on 2×2×2 k-points. Each method has one self-consistent run on each cell, on 8 other inequivalent k-points, at 400 eV, with a Gaussian smearing of 0.1 eV and the PBE PAW datasets N, F and Ta. The runs have no spin, and no moments were tried. A periodic cell conducts perfectly by itself, so each one's conductivity, as a mean over directions, was summed with an added scattering rate η of 0.1 to 0.5 eV (a Lorentzian's half width), and fitted to 1/(ρ + aη) + cη. The result is the cells' mean ρ, and the extrapolation is our own. The atoms are at rest, so it leaves out phonons, as well as grain boundaries, surfaces, spin–orbit coupling and localisation beyond the cell.", "structures found by": "Three supercells of different shapes each had 132 Ta and 66 N sites. In each, 6 random N atoms were replaced by F. Each cell was shaken and relaxed on the learned potential PET-MAD, and PBEsol then relaxed its atoms and its cell. The disorder is frozen in, and wasn't annealed. We didn't calculate whether the crystal would hold so much, or would hold it in this form, so a real film may instead have other defects, clusters or a second phase.", "our tests": "We compared about 680 of our results with about 3 defects for each 100 sites, in PBEsol, with the dilute limit by another method and program, which they needn't match exactly. In hosts with ample carriers, about 530 defects with no spin gave a median of 0.99 times that limit, with four fifths between 0.78 and 1.22 times, and all between 0.3 and 2.5. Another 70 weak scatterers, whose limit is under 5 µΩ·cm, gave 0.8 to 2.3 times, and 34 that were run with spin 0.2 to 1.9. In semimetals and other hosts with few carriers, 46 gave 0.1 to 3.3 times. That leaves out the cases that we call unresolved and ten whose guests lay in another place, and no larger amount was compared. The functionals share these errors, so their spread is no bound on them.", "lab check": "This method narrowly passed its lab check on crystals. r²SCAN (or PBEsol, for three with moments) was off by a factor of 1.32 on average, where our limit for passing is 1.35, against the measured residual resistivities of 21 crystals with 2 to 26% of vacancies or solutes. It gave 0.6 to 1.3 times the measured value, but 3.5 times for one nitride whose perfect crystal is unstable. It put in the right order all ten pairs that differ only in amount, and whose measured values differ by over 20%. None had interstitials or exchanged atoms, and none was of NiAl, TiN, Ru, Mo, Rh or Ir.", "doubts": ["Some of these results are doubtful; see the notes after them."], "results": {"r²SCAN": {"the residual resistivity, in µΩ·cm": 65.6, "the same from each cell alone, µΩ·cm": [53.4, 69.1, 74.4], "the same from η of 0.2 to 0.6 eV, µΩ·cm": 67.9, "the same for the perfect crystal, which should give zero, µΩ·cm": 1.1, "states at the Fermi level, per eV and atom": 0.41, "the perfect crystal's states there": 0.37}, "PBEsol": {"the residual resistivity, in µΩ·cm": 64.9, "the same from each cell alone, µΩ·cm": [54.5, 66.0, 74.1], "the same from η of 0.2 to 0.6 eV, µΩ·cm": 67.3, "the same for the perfect crystal, which should give zero, µΩ·cm": 1.0, "states at the Fermi level, per eV and atom": 0.43, "the perfect crystal's states there": 0.37}, "LDA": {"the residual resistivity, in µΩ·cm": 64.5, "the same from each cell alone, µΩ·cm": [54.2, 65.9, 73.4], "the same from η of 0.2 to 0.6 eV, µΩ·cm": 66.9, "the same for the perfect crystal, which should give zero, µΩ·cm": 1.0, "states at the Fermi level, per eV and atom": 0.43, "the perfect crystal's states there": 0.38}}, "the methods' range, as % of their mean": 2, "the resistivity over the number of defects for each 100 of all the sites, µΩ·cm": {"r²SCAN": 22, "PBEsol": 21, "LDA": 21}, "each element's rough share of the states at the Fermi level within the atoms' spheres, in r²SCAN, %": {"Ta": 95, "N": 4, "F": 1}, "the relaxed cells, in PBEsol": {"density, g/cm³": 15.6, "the perfect crystal's density, g/cm³": 15.8, "swelling over the perfect crystal with as many sites, % by volume (unsure by 0.5 points or more)": 1.0, "the largest principal strain of any cell against the perfect crystal, at equal volumes, % (unsure by up to 2 points)": 1.0, "rms move of the atoms from their sites, Å": 0.18, "shortest and typical distance from an atom of the first element to the nearest of the second, Å": {"F–F": [2.2, 4.35], "F–N": [2.59, 2.95], "F–Ta": [2.03, 2.13], "N–N": [2.96, 3.04], "N–Ta": [2.09, 2.14], "Ta–Ta": [2.66, 2.91]}}, "the first cell": {"vectors, Å": [[6.145, -5.313, 9.713], [9.284, 10.678, -0.013], [-7.718, 7.98, 9.742]], "atoms, Å": [["N", -1.49, 2.68, 19.35], ["N", -1.54, 2.69, 9.81], ["N", -1.56, 2.66, 14.58], ["N", -3.09, 5.37, 9.77], ["N", -3.11, 5.34, 14.57], ["N", -4.6, 7.99, 9.71], ["N", 4.67, -2.6, 9.61], ["N", 3.1, 0.0, 4.84], ["N", 3.12, -0.01, 9.71], ["N", 3.06, 0.01, 14.55], ["N", 1.68, 2.74, 4.81], ["N", 1.55, 2.66, 9.75], ["N", 1.53, 2.66, 14.57], ["N", 0.0, 5.35, 4.86], ["N", -0.02, 5.34, 9.75], ["N", -0.02, 5.33, 14.59], ["N", -1.54, 7.97, 9.72], ["N", -1.56, 7.98, 14.59], ["N", -3.06, 10.66, 9.71], ["N", 7.79, -2.59, 9.64], ["N", 6.18, 0.03, 9.69], ["N", 4.67, 2.69, 4.82], ["N", 4.62, 2.67, 9.7], ["N", 4.59, 2.66, 14.56], ["N", 3.1, 5.34, 4.83], ["N", 3.07, 5.32, 9.72], ["N", 3.06, 5.33, 14.57], ["N", 1.49, 7.97, 4.86], ["N", 1.53, 8.0, 9.73], ["N", 1.54, 8.0, 14.58], ["N", 0.0, 10.66, 9.72], ["N", -1.52, 13.32, 9.7], ["N", 9.26, 0.02, 9.67], ["N", 0.01, 10.67, 14.58], ["N", 7.69, 2.69, 9.68], ["N", 6.19, 5.31, 4.79], ["N", 6.16, 5.36, 9.69], ["N", 6.12, 5.33, 14.57], ["N", 4.56, 7.95, 4.84], ["N", 4.55, 7.97, 9.78], ["N", 4.61, 8.01, 14.57], ["N", 3.0, 10.62, 4.85], ["N", 3.02, 10.63, 9.78], ["N", 3.06, 10.67, 14.57], ["N", 1.58, 13.33, 9.7], ["N", 0.04, 15.97, 9.67], ["N", 10.8, 2.74, 9.67], ["N", 9.23, 5.33, 4.79], ["N", 9.25, 5.36, 9.69], ["N", 7.69, 8.0, 9.81], ["N", 7.67, 8.03, 14.54], ["N", 6.14, 10.64, 9.84], ["N", 6.17, 10.67, 14.58], ["N", 4.63, 13.34, 9.82], ["N", 4.62, 13.35, 14.56], ["N", 3.13, 15.97, 9.68], ["N", 10.8, 8.04, 4.78], ["N", 10.84, 7.97, 9.72], ["N", 9.31, 10.67, 9.79], ["N", 9.23, 10.68, 14.54], ["F", -1.66, 2.18, 5.92], ["F", 7.62, 9.89, 4.3], ["F", 6.37, 10.8, 5.92], ["F", 6.19, 12.33, 4.32], ["F", 11.91, 5.29, 9.7], ["F", 8.82, 10.81, 5.89], ["Ta", 0.08, 1.79, 1.09], ["Ta", 1.59, 0.95, 3.59], ["Ta", -1.56, 4.44, 6.09], ["Ta", -0.01, 3.54, 8.54], ["Ta", -1.55, 4.45, 11.0], ["Ta", -0.02, 3.56, 13.35], ["Ta", -1.56, 4.43, 15.82], ["Ta", 0.06, 3.57, 18.17], ["Ta", -3.08, 7.12, 10.98], ["Ta", -1.55, 6.22, 13.35], ["Ta", 4.63, -0.89, 6.09], ["Ta", 6.21, -1.71, 8.43], ["Ta", -4.6, 9.77, 10.95], ["Ta", 4.66, 0.91, 3.6], ["Ta", 4.66, -0.89, 10.94], ["Ta", 0.08, 3.57, 3.62], ["Ta", 3.18, 1.76, 6.07], ["Ta", 4.63, 0.91, 8.46], ["Ta", 3.1, 1.77, 10.96], ["Ta", 4.62, 0.88, 13.33], ["Ta", 3.07, 1.79, 15.81], ["Ta", -1.54, 6.19, 8.46], ["Ta", 1.57, 4.52, 6.1], ["Ta", 3.05, 3.56, 8.48], ["Ta", 1.54, 4.44, 10.97], ["Ta", 3.06, 3.56, 13.32], ["Ta", 1.53, 4.44, 15.8], ["Ta", -3.05, 8.88, 8.48], ["Ta", -0.02, 7.09, 6.11], ["Ta", 1.52, 6.22, 8.51], ["Ta", -0.02, 7.11, 10.98], ["Ta", 1.52, 6.22, 13.35], ["Ta", 0.0, 7.1, 15.8], ["Ta", 1.58, 6.26, 18.16], ["Ta", -1.54, 9.77, 10.96], ["Ta", -0.01, 8.88, 13.36], ["Ta", 6.2, 1.78, 6.07], ["Ta", 7.72, 0.94, 8.45], ["Ta", 4.66, 4.46, 1.19], ["Ta", 6.2, 3.56, 3.57], ["Ta", 7.72, -0.86, 10.93], ["Ta", 3.15, 3.58, 3.57], ["Ta", 6.17, 1.79, 10.94], ["Ta", 1.55, 6.23, 3.6], ["Ta", 4.64, 4.44, 6.07], ["Ta", 6.15, 3.59, 8.46], ["Ta", 4.62, 4.43, 10.94], ["Ta", 6.12, 3.56, 13.33], ["Ta", 4.59, 4.43, 15.81], ["Ta", -0.01, 8.87, 8.5], ["Ta", 3.03, 7.08, 6.1], ["Ta", 4.6, 6.24, 8.49], ["Ta", 3.04, 7.08, 10.98], ["Ta", 4.59, 6.23, 13.33], ["Ta", 3.08, 7.11, 15.8], ["Ta", -1.51, 11.54, 8.46], ["Ta", 1.47, 9.73, 6.11], ["Ta", 3.06, 8.88, 8.48], ["Ta", 1.5, 9.75, 10.98], ["Ta", 3.06, 8.89, 13.35], ["Ta", 1.53, 9.78, 15.82], ["Ta", 3.08, 8.9, 18.19], ["Ta", 0.0, 12.45, 10.95], ["Ta", 1.53, 11.55, 13.32], ["Ta", 6.2, 7.16, 1.16], ["Ta", 7.7, 6.26, 3.58], ["Ta", 9.23, 1.78, 10.9], ["Ta", 4.63, 6.19, 3.57], ["Ta", 7.72, 4.48, 6.06], ["Ta", 9.25, 3.61, 8.46], ["Ta", 7.67, 4.44, 10.93], ["Ta", 3.01, 8.85, 3.63], ["Ta", 6.08, 7.04, 6.08], ["Ta", 7.66, 6.33, 8.43], ["Ta", 6.14, 7.09, 10.98], ["Ta", 7.63, 6.25, 13.33], ["Ta", 6.12, 7.11, 15.8], ["Ta", 1.54, 11.53, 8.49], ["Ta", 4.51, 9.72, 6.11], ["Ta", 6.12, 8.89, 8.61], ["Ta", 4.59, 9.76, 11.0], ["Ta", 6.14, 8.9, 13.33], ["Ta", 4.62, 9.8, 15.8], ["Ta", 0.04, 14.18, 8.46], ["Ta", 2.96, 12.39, 6.11], ["Ta", 4.6, 11.53, 8.63], ["Ta", 3.07, 12.44, 10.99], ["Ta", 4.61, 11.56, 13.35], ["Ta", 3.09, 12.45, 15.78], ["Ta", 4.65, 11.45, 18.09], ["Ta", 1.58, 15.1, 10.91], ["Ta", 3.07, 14.22, 13.32], ["Ta", 7.87, 9.79, 1.1], ["Ta", 9.33, 8.88, 3.44], ["Ta", 10.64, 4.35, 11.13], ["Ta", 6.01, 8.75, 3.53], ["Ta", 9.29, 7.11, 6.0], ["Ta", 10.62, 6.36, 8.29], ["Ta", 9.29, 7.09, 10.96], ["Ta", 10.56, 6.17, 13.27], ["Ta", 7.64, 9.21, 6.43], ["Ta", 9.24, 8.91, 8.58], ["Ta", 7.74, 9.78, 11.01], ["Ta", 9.25, 8.88, 13.35], ["Ta", 7.72, 9.78, 15.79], ["Ta", 3.17, 14.17, 8.44], ["Ta", 5.63, 12.7, 6.44], ["Ta", 7.7, 11.55, 8.69], ["Ta", 6.19, 12.44, 11.0], ["Ta", 7.7, 11.56, 13.33], ["Ta", 6.17, 12.45, 15.79], ["Ta", 7.73, 11.57, 18.17], ["Ta", 4.64, 15.18, 6.08], ["Ta", -3.09, 3.55, 8.61], ["Ta", 4.65, 15.13, 10.98], ["Ta", 6.17, 14.23, 13.35], ["Ta", 12.36, 7.13, 6.04], ["Ta", 14.04, 6.32, 8.36], ["Ta", -6.14, 7.11, 10.93], ["Ta", -4.65, 6.24, 13.34], ["Ta", 12.48, 7.16, 10.84], ["Ta", 7.96, 11.74, 3.23], ["Ta", 1.54, -0.9, 6.06], ["Ta", 3.06, -1.78, 8.43], ["Ta", 10.86, 9.76, 10.95], ["Ta", 3.06, -1.68, 13.22], ["Ta", 0.35, 1.97, 6.22], ["Ta", 1.53, 0.88, 8.52], ["Ta", 0.01, 1.77, 10.99], ["Ta", 1.5, 0.88, 13.34], ["Ta", -0.02, 1.78, 15.81], ["Ta", -4.61, 6.2, 8.48]]}, "notes_on_the_results": {"doubts": ["In the relaxation up to 7 of a cell's atoms on sites moved by over 0.6 Å, so many of its defects may have changed their form, and the name says only how they began."]}, "run_times": ["relaxations with the learned potential PET-MAD, and not DFT, 4 runs (198 atoms): 35 to 74 s each on 4 vCPUs (AMD EPYC, Intel Xeon).", "PBEsol relaxation, in VASP, 8 runs (198 atoms): 1,098 to 6,241 s each on 32 vCPUs (AMD EPYC).", "r²SCAN single point with optical matrix elements, in VASP, 6 runs (198 atoms): 1,182 to 2,641 s each on 32 vCPUs (AMD EPYC, Intel Xeon).", "PBEsol single point with optical matrix elements, in VASP, 6 runs (198 atoms): 949 to 1,895 s each on 32 vCPUs (AMD EPYC, Intel Xeon).", "LDA single point with optical matrix elements, in VASP, 6 runs (198 atoms): 1,019 to 1,489 s each on 32 vCPUs (AMD EPYC, Intel Xeon)."]}